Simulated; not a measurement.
{"formula": "Ba3Pd2", "space_group": "R-3", "property": "electric field gradients and quadrupole couplings", "method": {"name": "r²SCAN", "program": "our DFT code", "known_error": "In our tests on 74 crystals, 83 quadrupole couplings of various elements lay typically 10% from the measured ones, and within 25% four times in five, though small ones can be far off."}, "notes": ["The gradients are for atoms at rest. Vzz is the tensor's principal value of largest size. A coupling is the size of eQVzz/h, for the isotope's tabulated quadrupole moment Q (Stone, IAEA, INDC(NDS)-0833, 2021). A site's number counts its element's sites in the structure's order.", "The gradient at Pd is what is left of large parts that cancel. In our repeats of gradients over 0.3 × 10²¹ V/m² that passed our other checks, our DFT code's and VASP's sizes differed by over a quarter at 3 of 36 sites of Pd and 12 of 55 of Pt."], "caution": "Some of these results are doubtful; see the notes after them.", "structure": {"cell": {"a": 9.983, "c": 18.636}, "sites": [["Ba", "3a", 0, 0, 0], ["Ba", "6c", 0, 0, 0.205], ["Ba", "18f", 0.0237, 0.2723, 0.5921], ["Pd", "18f", 0.0258, 0.5988, 0.5632]], "relaxed_in": "r²SCAN", "starting_structure": "a calculated one from the Open Quantum Materials Database"}, "values": {"sites": {"Ba1": {"Vzz_1e21_V_per_m2": 2.57, "asymmetry": 0.0, "Vzz_axis": "along c", "isotope": "137Ba", "quadrupole_coupling_size_MHz": 14.7, "highest_NQR_line_MHz": 7.34}, "Ba2": {"Vzz_1e21_V_per_m2": 7.56, "asymmetry": 0.0, "Vzz_axis": "along c", "isotope": "137Ba", "quadrupole_coupling_size_MHz": 43.1, "highest_NQR_line_MHz": 21.6}, "Ba3": {"Vzz_1e21_V_per_m2": -3.98, "asymmetry": 0.46, "Vzz_axis": "towards a neighbouring Pd", "isotope": "137Ba", "quadrupole_coupling_size_MHz": 22.7, "highest_NQR_line_MHz": 11.7}, "Pd": {"Vzz_1e21_V_per_m2": -7.58, "asymmetry": 0.26, "isotope": "105Pd", "quadrupole_coupling_size_MHz": 121, "highest_NQR_line_MHz": 35.8}}}, "ground_state": {"method": "r²SCAN", "program": "our DFT code", "energy_above_hull_meV_per_atom": 6, "magnetic_order": "none"}, "notes_on_the_results": {"notes": ["At Pd, a coarser mesh of k-points may change the gradient by up to a quarter, or by 0.04 × 10²¹ V/m² where it is small."]}, "run_times": {"this_property": ["Our DFT code, r²SCAN single point with electric field gradients, 2 runs (15 atoms): 13 s (175 k-points) and 25 s (400 k-points) on 16 vCPUs (AMD EPYC)."]}}